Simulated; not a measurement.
{"formula": "LiF", "space_group": "Fm-3m", "property": "relaxed structure and ground state", "method": {"name": "HSEsol", "program": "dft", "in_general": "The crystal is relaxed with density functional theory in a plane-wave PAW code, using HSEsol, a hybrid of PBEsol with a quarter of exact exchange at short range, with spin. DFT starts from a learned potential's guess (PET-MAD or PET-OMat) where that lies near the starting structure, and from the starting structure too where the guess goes far. A few collinear magnetic orders are tried wherever a moment survives, and the relaxation keeps the starting symmetry unless such an order lowers it. All this is at 0 K, for perfectly ordered crystals, without zero-point energy, spin–orbit coupling, a Hubbard U or long-range dispersion forces. Here r²SCAN relaxes each crystal first and searches its magnetic orders. HSEsol then relaxes it again on a coarser k-mesh, and its energy is corrected to the usual mesh by the change that r²SCAN shows between the two. In HSE06, where we tested it, that leaves an error of about 2 meV per atom in an insulator, and up to 20 in a metal. Where both functionals give a crystal no moments and a gap of over 0.15 eV, and r²SCAN shows that the coarser mesh displaces its structure, that is corrected in the same way.", "caveats": ["HSEsol keeps HSE06's screening length, which HSE06's authors chose partly by its agreement with 13 solids' measured band gaps, and this crystal may have been among them."]}, "structure": {"cell": {"a": 3.964}, "sites": [["Li", "4a", 0, 0, 0], ["F", "4b", 0.5, 0.5, 0.5]], "relaxed_in": "HSEsol", "starting_structure": "a measured one from the Crystallography Open Database", "before_relaxation": {"space_group": "Fm-3m", "cell": {"a": 4.028}, "sites": [["Li", "4a", 0, 0, 0], ["F", "4b", 0.5, 0.5, 0.5]]}}, "values": {"volume_Å3_per_atom": 7.78, "density_g_per_cm3": 2.77, "formation_energy_eV_per_atom": -3.09, "band_gap_eV": 11.71, "least_direct_gap_eV": 11.71, "magnetic_order": "none"}, "measured": ["Measured at an unlisted temperature: a = 4.028 Å (Ott, Zeitschrift für Kristallographie, 1926; COD 1010990). Cells that old were often given in kX units, and so may be 0.2% too short. The relaxed volume is 4.7% smaller."], "notes_on_the_results": {"notes": ["Relaxed LiF: space group Fm-3m, 2 atoms in the primitive cell, 7.78 Å³ per atom, 2.77 g/cm³", "Neighbours: Li has 6 F at 1.98 Å [LiF₆ octahedron]. F has 6 Li at 1.98 Å. The shortest Li–Li distance is 2.80 Å.", "Formation energy: −3.090 eV per atom, from bcc Li (space group Im-3m) and F₂ molecules.", "Magnetism: no moments.", "r²SCAN had relaxed the crystal to 7.94 Å³ per atom.", "Band gap (HSEsol): 11.71 eV, direct, at Γ. On this structure r²SCAN's gap is 10.52 eV, and direct."]}, "run_times": {"this_calculation": ["r²SCAN single point, 4 runs (2 atoms): from 1 s (8×8×8 k-mesh, spin-polarised) to 1 s (6×6×6 k-mesh) on 4 vCPUs (Intel Xeon), summing to 4 s.", "r²SCAN relaxation (2 atoms, 8×8×8 k-mesh, 4 steps): 2 s on 4 vCPUs (Intel Xeon).", "HSEsol relaxation (2 atoms, 6×6×6 k-mesh, 4 steps): 3 s on 16 vCPUs (Intel Xeon).", "r²SCAN single point with band energies, 2 runs (2 atoms, 8×8×8 k-mesh): 1 s (bands at 132 k-points) and 1 s (bands at 9 k-points) on 4 vCPUs (Intel Xeon).", "HSEsol single point with band energies (2 atoms, 7×7×7 k-mesh, bands at 1 k-point): 9 s on 16 vCPUs (Intel Xeon).", "Together these used 3.7 vCPU-minutes."]}}